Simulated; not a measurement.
{"formula": "SrTiO3", "space_group": "Pm-3m", "property": "a dopant's or impurity's charge states, levels and formation energy", "of": {"defect": "Sb on Sr's site"}, "series": ["Guests on Sr's site in SrTiO3 (Pm-3m)", "Sb on Sr's site in different crystals"], "results": {"r²SCAN": {"method": {"name": "r²SCAN supercell at one k-point, searched from several starting structures in PBEsol, corrected for its size, and set against HSE06's band edges, with the energies of the states that are stable or nearly so from a larger supercell of 130 atoms", "program": "VASP 6.6.1 for the supercells and the alignment of the band edges, and our DFT code for the host's permittivities, gap in HSE06 and competing phases, with our own scripts for the search, the relaxations and the size correction", "known_error": "As it's run here, against 16 measured levels of s and p elements on a site (12 in Si or Ge), this method was 0.09 eV off on average, or 7% of the gap (34% at worst), where guessing mid-gap is 31% off. That passed our mark. It gave no value for 2 more. The tests of the method as it's run here weren't blind: the calculation, and our rules for which values count, were refined after results on those cases had been seen, though nothing was fitted to them. Formation energies were checked only for 8 interstitial 3d metals in Si, and were 0.43 eV (16%) from measured ones on average, and mostly too low.", "formation_energies": "They are VASP's, all raised by 0.01 eV, which is our DFT code's difference from it on single points at a charge of +1, each with its own elements. That is because VASP's PAW files here are lighter."}, "values": {"host_band_gap_in_HSE06_eV": 3.33, "stable_charges": [3, 1], "further_charges_may_be_stable": true, "transition_levels": [{"charges": "+3/+1", "above_valence_band_eV": 1.46, "below_conduction_band_eV": 1.87}], "formation_energy_with_fermi_level_at_valence_band_top_eV": {"+3": -4.94, "+2": -3.12, "+1": -2.02}, "formation_energy_with_fermi_level_in_mid_gap_eV": -0.35, "growth_for_these_energies": {"favours_the_defect": "most", "chemical_potentials_from_elements_at_0_K_eV": {"Sb": 0.0, "Sr": -4.91}, "in_equilibrium_with": ["elemental Sb", "solid Sb₂O₃ from the Materials Project", "solid TiO₂ from the Materials Project"]}}, "bader_charges": {"method": "Bader's partition of r²SCAN's density in our DFT code, on VASP's structures and spins, in units of e. They are usually much smaller than formal charges.", "by_the_cell's_charge": {"+3": {"guest": 2.93, "atom_that_it_replaces": 1.63, "nearest_neighbours": [{"element": "O", "count": 6, "mean_charge": -1.29, "in_the_perfect_crystal": -1.32}]}, "+1": {"guest": 1.98, "atom_that_it_replaces": 1.63, "nearest_neighbours": [{"element": "O", "count": 4, "mean_charge": -1.34, "in_the_perfect_crystal": -1.32}]}}}, "second_code": {"method": "Our DFT code repeated the stable states in r²SCAN as single points on VASP's structures and spins, with its own PAW files and its own energies of the elements. It then searched each for a lower electronic state, with the spin free and the atoms held. The structures, the band edges, any change in a larger supercell and any hydrogen-like estimate are taken from the first calculation, so those aren't checked.", "levels_above_valence_band": {"(+3/+1)": {"VASP_eV": 1.46, "dft_eV": 1.46, "difference_as_percent_of_the_gap": 0.1}}, "formation_energy_from_the_elements_in_mid_gap": {"VASP_eV": 4.54, "dft_eV": 4.56, "difference_as_percent": 0.3}, "search_by_charge": {"+3": "It found no state more than 0.05 eV lower.", "+1": "It found no state more than 0.05 eV lower."}}}, "HSE06": {"method": {"name": "HSE06 supercell at one k-point, with the atoms relaxed from where r²SCAN left them after a search in PBEsol, and corrected for its size, with r²SCAN's changes of energy in a larger supercell of 130 atoms", "program": "Our DFT code, after the semilocal runs in VASP 6.6.1, with our own scripts for the search, the relaxations and the size correction", "known_error": "As it's run here, against 18 measured levels of s and p elements on a site (13 in Si or Ge), this method was 0.08 eV off on average, or 9% of the gap (36% at worst), and mostly too high, where guessing mid-gap is 32% off. That passed our mark. The tests of the method as it's run here weren't blind: the calculation, and our rules for which values count, were refined after results on those cases had been seen, though nothing was fitted to them."}, "values": {"host_band_gap_eV": 3.33, "stable_charges": null, "transition_levels": [{"charges": "+3/+1", "above_valence_band_eV": 1.43, "below_conduction_band_eV": 1.9}, {"charges": "+1/0", "above_valence_band_eV": null, "below_conduction_band_eV": null}]}}, "DD-RSH-CAM": {"method": {"name": "DD-RSH-CAM supercell at one k-point, with the atoms relaxed from where r²SCAN left them after a search in PBEsol, and corrected for its size, with r²SCAN's changes of energy in a larger supercell of 130 atoms", "program": "Our DFT code, after the semilocal runs in VASP 6.6.1, with our own scripts for the search, the relaxations and the size correction", "known_error": "As it's run here, against 16 measured levels of s and p elements on a site (13 in Si or Ge), this method was 0.10 eV off on average, or 10% of the gap (42% at worst), and mostly too high, where guessing mid-gap is 31% off. That passed our mark. It gave no value for 2 more. The tests of the method as it's run here weren't blind: the calculation, and our rules for which values count, were refined after results on those cases had been seen, though nothing was fitted to them."}, "values": {"host_band_gap_eV": 4.27, "stable_charges": null, "transition_levels": [{"charges": "+3/+1", "above_valence_band_eV": 1.85, "below_conduction_band_eV": 2.42}, {"charges": "+1/0", "above_valence_band_eV": null, "below_conduction_band_eV": null}]}}}, "formation_energy_from_the_elements_in_mid_gap": {"about": "The guest comes from its element at 0 K, and any atom that it replaces returns to its own, so no compound limits their chemical potentials. The Fermi level is in the middle of HSE06's gap, and each method has its own lowest charge there. The elements have r²SCAN's structures and magnetic orders in each method, but for weak moments and moves worth under 0.05 eV, and any change that r²SCAN found in a larger supercell is added in each. Unless it's noted otherwise, the r²SCAN and rev-vdW-DF2 values are VASP's, shifted by our DFT code's difference from it on single points in r²SCAN. The HSE06 value comes from the same code and supercells as its levels, with no dispersion forces. The rev-vdW-DF2 value comes from single points in VASP on r²SCAN's structures and spins, at each charge within 0.5 eV of the lowest in r²SCAN. HSE06's and rev-vdW-DF2's formation energies haven't been checked against measurements.", "r²SCAN": {"program": "VASP, shifted towards our DFT code", "charge": 1, "energy_eV": 4.56}, "HSE06": {"no_value": "It isn't settled in this method."}, "rev-vdW-DF2": {"program": "VASP, shifted towards our DFT code", "charge": 1, "energy_eV": 4.39}, "agreement": {"on_the_sign": "they agree", "spread_eV": 0.17, "spread_as_percent_of_the_mean_size": 4}}, "explaining_quantities": {"about": "These are for the first supercell, and the charges that came out stable, except those whose energy is only an estimate. Each functional relaxes from the last one's structure, and stops once it's predicted to gain under 8 meV more (16 in r²SCAN, after its first step), so distances may be a few hundredths of an Å off its own minimum, or still the last one's. One k-point can split bonds that should be equal, by as much as 6% for a soft centre in a narrow gap, and so a splitting of that size doesn't show a real distortion. A guest's move off its site may be false too. Orbitals are Kohn–Sham ones at the supercell's one k-point, which misses the band edges, and count from that functional's own valence-band top with no correction for the cell's charge, so they aren't transition levels. The nearest atoms needn't all be bonded.", "host_band_edges_on_r²SCAN's_structure_with_the_mean_potentials_aligned": {"r²SCAN": {"valence_band_top_eV": 0.0, "conduction_band_bottom_eV": 2.24}, "HSE06": {"valence_band_top_eV": -0.7, "conduction_band_bottom_eV": 2.63}}, "r²SCAN": {"moments_and_shares": "within VASP's atomic spheres", "nearest_atoms_of_the_replaced_atom_Å": {"O": [2.76, 2.76, 2.76, 2.76, 2.76, 2.76, 2.76, 2.76, 2.76, 2.76, 2.76, 2.76]}, "by_charge": {"+3": {"nearest_atoms_Å": {"O": [2.04, 2.04, 2.04, 2.07, 2.07, 2.07, 3.17, 3.17, 3.2], "Ti": [2.9, 3.3, 3.3]}, "guest_off_its_site_Å": 0.67, "largest_move_of_a_host_atom_Å": 0.85, "the_cell's_moment_μB": 0, "highest_filled_orbital": {"eV": -0.39, "percent_on_the_guest": 0}, "lowest_empty_orbital": {"eV": 2.41, "percent_on_the_guest": 18}}, "+1": {"nearest_atoms_Å": {"O": [2.1, 2.11, 2.16, 2.19, 2.86, 2.92, 2.93, 2.99], "Ti": [3.16, 3.16, 3.16, 3.17]}, "guest_off_its_site_Å": 0.66, "largest_move_of_a_host_atom_Å": 0.24, "the_cell's_moment_μB": 0, "highest_filled_orbital": {"eV": -0.27, "percent_on_the_guest": 14}, "lowest_empty_orbital": {"eV": 2.63, "percent_on_the_guest": 0}}}}, "HSE06": {"moments_and_shares": "Hirshfeld's and Voronoi's, in our DFT code", "nearest_atoms_of_the_replaced_atom_Å": {"O": [2.76, 2.76, 2.76, 2.76, 2.76, 2.76, 2.76, 2.76, 2.76, 2.76, 2.76, 2.76]}, "by_charge": {"+3": {"is_settled": false, "nearest_atoms_Å": {"O": [2.03, 2.03, 2.03, 2.07, 2.07, 2.07, 3.18, 3.18, 3.21], "Ti": [2.91, 3.32, 3.32]}, "guest_off_its_site_Å": 0.67, "largest_move_of_a_host_atom_Å": 0.87, "the_cell's_moment_μB": 0, "highest_filled_orbital": {"eV": -0.43, "percent_on_the_guest": 0}, "lowest_empty_orbital": {"eV": 3.68, "percent_on_the_guest": 15}}, "+1": {"is_settled": false, "nearest_atoms_Å": {"O": [2.09, 2.11, 2.15, 2.17, 2.91, 2.93, 2.95, 2.97], "Ti": [3.16, 3.16, 3.17, 3.17]}, "guest_off_its_site_Å": 0.7, "largest_move_of_a_host_atom_Å": 0.22, "the_cell's_moment_μB": 0, "highest_filled_orbital": {"eV": -0.09, "percent_on_the_guest": 32}, "lowest_empty_orbital": {"eV": 3.82, "percent_on_the_guest": 0}}}}, "DD-RSH-CAM": {"moments_and_shares": "Hirshfeld's and Voronoi's, in our DFT code", "nearest_atoms_of_the_replaced_atom_Å": {"O": [2.76, 2.76, 2.76, 2.76, 2.76, 2.76, 2.76, 2.76, 2.76, 2.76, 2.76, 2.76]}, "by_charge": {"+3": {"is_settled": false, "nearest_atoms_Å": {"O": [2.02, 2.02, 2.03, 2.05, 2.05, 2.05, 3.18, 3.18, 3.21], "Ti": [2.89, 3.32, 3.32]}, "largest_move_of_a_host_atom_Å": 0.88, "the_cell's_moment_μB": 0, "highest_filled_orbital": {"eV": -0.41, "percent_on_the_guest": 0}, "lowest_empty_orbital": {"eV": 4.62, "percent_on_the_guest": 16}}, "+1": {"is_settled": false, "nearest_atoms_Å": {"O": [2.09, 2.1, 2.13, 2.14, 2.93, 2.93, 2.96, 2.96], "Ti": [3.15, 3.15, 3.16, 3.16]}, "guest_off_its_site_Å": 0.72, "largest_move_of_a_host_atom_Å": 0.22, "the_cell's_moment_μB": 0, "highest_filled_orbital": {"eV": 0.14, "percent_on_the_guest": 37}, "lowest_empty_orbital": {"eV": 4.76, "percent_on_the_guest": 0}}}}}, "structure": {"host": {"relaxed_in": "r²SCAN", "relaxed_by": "our DFT code", "cell": {"a": 3.907}, "sites": [["Sr", "1a", 0, 0, 0], ["Ti", "1b", 0.5, 0.5, 0.5], ["O", "3c", 0, 0.5, 0.5]], "starting_structure": "a measured one from the Crystallography Open Database"}, "defect_in_r²SCAN": {"supercell_vectors_Å": [[3.907, 7.813, 3.907], [3.907, 3.907, -7.813], [-3.907, 7.813, -3.907]], "the_16_nearest_atoms_from_the_guest_by_charge_Å": {"+3": [["O", -1.73, 0.45, -0.98], ["O", 0.99, 1.73, 0.45], ["O", -0.44, -1.0, 1.73], ["O", 1.2, 0.37, -1.64], ["O", -0.36, -1.65, -1.2], ["O", 1.65, -1.2, 0.38], ["Ti", 1.7, -1.67, -1.65], ["O", -2.61, -1.75, 0.38], ["O", 1.7, 0.4, 2.65], ["O", -0.4, 2.67, -1.72], ["Ti", 1.57, 2.39, -1.64], ["Ti", 1.63, -1.54, 2.42], ["Ti", -2.36, -1.69, -1.58], ["O", -2.55, 0.44, 2.32], ["O", -2.3, 2.6, 0.44], ["O", -0.41, 2.34, 2.58]], "+1": [["O", -1.19, -0.01, -1.72], ["O", -1.16, -0.01, 1.76], ["O", -1.09, -1.87, 0.02], ["O", -1.16, 1.86, 0.02], ["O", 0.68, 1.98, -1.96], ["O", 0.67, -1.98, -2.04], ["O", 0.68, 2.02, 2.01], ["O", 0.69, -2.02, 2.09], ["Ti", -1.35, 2.02, -2.02], ["Ti", -1.36, -2.03, -1.99], ["Ti", -1.35, 2.01, 2.02], ["Ti", -1.35, -2.02, 2.04], ["O", 2.63, -1.98, 0.02], ["O", 2.71, 1.96, 0.03], ["O", 2.66, -0.01, 2.08], ["O", 2.7, 0.0, -2.04]]}}}, "notes": {"on all the methods": ["The perfect crystal gains by a distortion that a defect or a carrier set off in another calculation, so it is probably unstable at 0 K. These numbers count from the undistorted form, and a state whose cell has taken up that distortion comes out too low.", "Charges from +3 to +1 were calculated, in a supercell of 60 atoms whose images lie 9.6 Å apart. There, at one mean-value k-point, away from Γ, VASP relaxed 45 defect structures with PBEsol, and then, with r²SCAN, the best at each charge that the defect held. A relaxation stops, often at its first step in the second functional, once it is predicted to gain under 4 meV more in the first or 8 meV in the second (16 after its first step), and that gain is counted. One that runs out of steps may have up to 50 meV left. The size correction (after Kumagai and Oba) uses a static permittivity taken as over 200. In our DFT code's perturbation theory with r²SCAN a polar vibration is imaginary, at 91i cm⁻¹, so the crystal has no static permittivity of its own, and that vibration is taken as real and very soft. Of the structures in PBEsol, 28 began from random distortions, at charges of +3, +2 and +1, and six of these came to no usable end. Where PBEsol left other forms near the best there, the lowest few were relaxed in r²SCAN too. Last, two in PBEsol began from the best structure of a nearby charge. That stage, with its finds carried to nearby charges, lowered the first supercell's own state by 0.44 eV at +3 and 0.18 eV at +2.", "Only the nearest neighbours are listed, so longer bonds may be left out.", "Every value leaves out spin–orbit coupling, which in r²SCAN narrows the host's gap by 0.02 eV (1%).", "The host was relaxed with its symmetry kept. On a coarser k-mesh that both codes took, VASP's gap with the supercell's PAW files differs from our DFT code's in HSE06 by −0.077 eV (−2.3%), and in DD-RSH-CAM by −0.089 eV (−2.1%). The conduction-band bottom is set by our DFT code's gap, so depths below it from VASP's cells would change by as much against VASP's own.", "DD-RSH-CAM's share of exact exchange comes from the electronic permittivity in r²SCAN, and wasn't made self-consistent. Fitted to the screening in the random-phase approximation on r²SCAN's bands, its inverse range is 1.43 Å⁻¹.", "The search can still miss a lower structure. In 91 settled defects of a random sample, twelve further random starting structures at each charge that they held lowered the least energy at some Fermi level by over 0.1 eV in 11, in r²SCAN's first supercell. The median of those falls was 0.4 eV (17% of the gap), and the largest 1.9 eV. Counting unstable charges too, 27 of 424 states fell by over 0.1 eV. This record's values include no such further random structures.", "At a charge of +3 and +2, the stage with random starts replaced the search's earlier state, for a gain of under 0.5 eV. That earlier state didn't go on to any larger supercell or hybrid, where it could be the lower. ", "To scale any error here, 0.1 eV is 3% of this crystal's gap in HSE06. The tests and other runs of ours that the methods' notes cite mostly used earlier builds of the programs."], "on r²SCAN": ["Aligned by the mean electrostatic potential, HSE06's valence-band top lies 0.70 eV below r²SCAN's, and its conduction-band bottom 0.39 eV above r²SCAN's, whose gap is 2.24 eV with the supercell's settings. Unless it is said below, a deep level stays put while those edges move, so its depth changes by that edge's shift.", "With r²SCAN, VASP also relaxed the states that are stable or nearly so in a larger supercell, of 130 atoms whose images lie 12.4 Å apart, and corrected them likewise. That changed their energies by −0.26 eV at +3, −0.07 eV at +2 and −0.07 eV at +1. The results include those changes, while the structures and the relaxation that follows a capture are the first cell's. Any other charge takes the change of the nearest one that was repeated. Counting from the valence-band top, the first cell alone gave (+3/+1) at 1.36 eV; (+1/0) not settled.", "The level (+3/+1) takes more than one electron at once (negative U), and there the charge +2 lies 0.36 eV higher. It isn't known whether the defect can turn negative.", "At a charge of +3, it has 6 O at 2.04 to 2.07 Å, where Sr had 12 O at 2.76 Å (of which 6 O are now 3.17 to 3.51 Å away), and lies 0.7 Å off the site, and 3 O atoms have moved 0.8 to 0.9 Å towards the defect's site. At a charge of +1, it has 7 O at 2.10 to 2.93 Å, where Sr had 12 O at 2.76 Å (of which 5 O are now 2.99 to 3.38 Å away), and lies 0.7 Å off the site.", "At a charge of +2 the defect can capture a hole from the valence-band top, which frees 1.82 eV. Its luminescence isn't settled, since in one parabola the forces would account for under half of the relaxation within the cell (as where a bond forms or breaks, or more rarely where one k-point sets the two states' unlike orientations apart in energy). The atoms then move, by 10.4 amu^½ Å in mass-weighted distance. Any error in HSE06's gap passes into these energies. The two charges' structures weren't found in matching places and orientations, and copies that are alike in the crystal can differ in energy in this supercell at its one k-point. So the final state was relaxed again from its copy nearest the initial structure, and ended 0.08 eV higher. This capture is at the level (+3/+2), 1.82 eV above the valence-band top and 1.51 eV below the conduction-band bottom. That isn't among the levels above, since the state at a charge of +2 misses being stable by 0.36 eV where it comes nearest. In that state, with one unpaired electron and 82% of the atoms' spin on one Sb and four O, it has 5 O at 2.06 to 2.10 Å, where Sr had 12 O at 2.76 Å (of which 7 O are now 3.05 to 3.47 Å away), and lies 0.8 Å off the site.", "These further numbers aren't settled. With a calculated band mass of 0.89 free-electron masses, a hydrogen-like model would bind the electron at a charge of 0 by under 0.01 eV.", "No charge more negative than +1 was calculated. The defect may rearrange again to take more carriers, so which of those are stable isn't known.", "These numbers aren't settled, and are only for information. With the Fermi level at the valence-band top, the formation energy came out at 1.31 eV or less at a charge of 0. A bound isn't a run's energy, but that of the next charge with a weakly bound carrier added.", "O₂ is taken as no richer than at 1000 K and 1 bar, and all else is at 0 K. With the Fermi level less than 2.02 eV above the valence-band top its energy is below zero, so it would form until it had pushed the Fermi level back.", "In such a compound of Ti, HSE06's gap may be too wide as well as too narrow, and the levels' depths err with it. The edges' error also passes into the formation energies of charged states, and of those with a shallow or localised carrier.", "The chemical potentials rest on energies at 0 K in r²SCAN, by our DFT code, of the elements, the host and any competing phases, each relaxed within its symmetry and searched for lower magnetic states in small cells. Those phases were picked from lists of known and predicted crystals by earlier calculations and learned potentials' estimates, so one may have been missed. Unmeasured cells that seem to be only the host with a little of the guest weren't counted.", "The potentials depend on a compound that is made of molecules, and is counted as a solid at 0 K. If it's a gas in a real growth, the defect's cost could differ by an eV or more."], "on HSE06": ["Our DFT code then relaxed the perfect cell and three of the defect's structures in HSE06, on the same lattice. The perfect cell's atoms hardly moved. The valence-band top is the perfect cell's highest level, moved by HSE06's step from its k-point to the true top, and the gap of 3.3 eV is HSE06's by our DFT code.", "The study in r²SCAN has these doubts. No charge more negative than +1 was calculated. The defect may rearrange again to take more carriers, so which of those are stable isn't known. The hybrid started only from its structures, so a level beside a charge of 0 isn't settled here either.", "At each structure's end our DFT code searched for a lower electronic state, with the net spin free. The atoms were held in that search, so it can miss a state that is lower only once they have moved. For the states that count it found none more than 0.03 eV lower.", "With r²SCAN, VASP also relaxed the states that are stable or nearly so in a larger supercell, of 130 atoms whose images lie 12.4 Å apart, and corrected them likewise. That changed their energies by −0.26 eV at +3, −0.07 eV at +2 and −0.07 eV at +1. HSE06 wasn't run in that cell, and its energies at those charges are given the same changes. Any other charge takes the change of the nearest one that was repeated.", "As the Fermi level rises through the gap, the defect's charge seems to go from +3 to +1, then 0. (+3/+1) lies 1.43 eV above the valence-band top and 1.90 eV below the conduction-band bottom. It takes more than one electron at once (negative U), and there the charge +2 lies 0.42 eV higher. (+1/0) isn't settled: at a charge of 0, its electron might trap itself in so polar a crystal, and no distortion that would trap it was calculated. It isn't known whether the defect can turn negative.", "Counting from the valence-band top, the study from r²SCAN's energies, in the same gap, has (+3/+1) at 1.46 eV; (+1/0) not settled. Not all of that study's levels are settled.", "At a charge of +3, it has 6 O at 2.03 to 2.07 Å, where Sr had 12 O at 2.76 Å (of which 6 O are now 3.18 to 3.51 Å away), and lies 0.7 Å off the site, and 3 O atoms have moved 0.8 to 0.9 Å towards the defect's site. At a charge of +1, it has 7 O at 2.09 to 2.95 Å, where Sr had 12 O at 2.76 Å (of which 5 O are now 2.97 to 3.39 Å away), and lies 0.7 Å off the site.", "The defect's own relaxation in HSE06 gained 0.10 eV at +3, 0.09 eV at +2 and 0.09 eV at +1.", "The following capture's numbers are only for information, and aren't settled, since one of its two states isn't counted as stable. At a charge of +2 the defect can capture a hole from the valence-band top, which frees 1.85 eV. Its luminescence isn't settled, since in one parabola the forces would account for under half of the relaxation within the cell (as where a bond forms or breaks, or more rarely where one k-point sets the two states' unlike orientations apart in energy), so these numbers are only for information. Of that relaxation, 0.42 eV is the correction for the cell's size, mostly for the ions' polarisation beyond it. The motion and its forces are only those within the cell. Any error in HSE06's gap passes into these energies. So this capture's relaxation probably includes a step from one well to another, which one pair of parabolas doesn't describe, and no phonon energy, Huang–Rhys factor, barrier or width is given. The two charges' structures weren't found in matching places and orientations, and copies that are alike in the crystal can differ in energy in this supercell at its one k-point. So the final state was relaxed again from its copy nearest the initial structure, and ended 0.09 eV higher. The relaxation above is to the state as first found, and is unsure by at least that difference, which is 6% of it. This capture is at the level (+3/+2), 1.85 eV above the valence-band top and 1.48 eV below the conduction-band bottom. That isn't among the levels above, since the state at a charge of +2 misses being stable by 0.42 eV where it comes nearest. In that state, with one unpaired electron and 38% of the atoms' spin on one Sb, it has 5 O at 2.04 to 2.09 Å, where Sr had 12 O at 2.76 Å (of which 7 O are now 3.08 to 3.57 Å away), and lies 0.8 Å off the site.", "In such a compound of Ti, HSE06's gap may be too wide as well as too narrow, and the levels' depths err with it."], "on DD-RSH-CAM": ["Our DFT code then relaxed the perfect cell and three of the defect's structures in DD-RSH-CAM, on the same lattice. The perfect cell's atoms hardly moved. The valence-band top is the perfect cell's highest level, moved by DD-RSH-CAM's step from its k-point to the true top, and the gap of 4.3 eV is DD-RSH-CAM's by our DFT code. DD-RSH-CAM's share of exact exchange falls from 100% at short range to 18% at long range, which is the inverse of the crystal's electronic permittivity, and is half way between at 0.3 Å. Where a band edge is made of d levels whose shell isn't full, DD-RSH-CAM's gap can be far too wide: by 1 to 3 eV in the monoxides from MnO to NiO (Liu et al., 2020, J. Phys.: Condens. Matter 32, 015502). In our tests it is 0.7 eV too wide in TiO₂, whose shell is empty, and in LiCoO₂, whose cobalt has no moment, it is 6.5 eV where HSE06 gives 4.2.", "The study in r²SCAN has these doubts. No charge more negative than +1 was calculated. The defect may rearrange again to take more carriers, so which of those are stable isn't known. The hybrid started only from its structures, so a level beside a charge of 0 isn't settled here either.", "At each structure's end our DFT code searched for a lower electronic state, with the net spin free. The atoms were held in that search, so it can miss a state that is lower only once they have moved. For the states that count it found none more than 0.03 eV lower.", "With r²SCAN, VASP also relaxed the states that are stable or nearly so in a larger supercell, of 130 atoms whose images lie 12.4 Å apart, and corrected them likewise. That changed their energies by −0.26 eV at +3, −0.07 eV at +2 and −0.07 eV at +1. DD-RSH-CAM wasn't run in that cell, and its energies at those charges are given the same changes. Any other charge takes the change of the nearest one that was repeated.", "As the Fermi level rises through the gap, the defect's charge seems to go from +3 to +1, then 0. (+3/+1) lies 1.85 eV above the valence-band top and 2.42 eV below the conduction-band bottom. It takes more than one electron at once (negative U), and there the charge +2 lies 0.36 eV higher. (+1/0) isn't settled: at a charge of 0, its electron might trap itself in so polar a crystal, and no distortion that would trap it was calculated. It isn't known whether the defect can turn negative.", "Counting from the valence-band top, the study from r²SCAN's energies, in HSE06's gap of 3.3 eV, has (+3/+1) at 1.46 eV; (+1/0) not settled. That puts (+3/+1) 1.87 eV below HSE06's conduction-band bottom. Not all of that study's levels are settled.", "At a charge of +3, it has 6 O at 2.02 to 2.05 Å, where Sr had 12 O at 2.76 Å (of which 6 O are now 3.18 to 3.52 Å away), and lies 0.7 Å off the site, and 3 O atoms have moved 0.9 Å towards the defect's site. At a charge of +1, it has 8 O at 2.09 to 2.96 Å, where Sr had 12 O at 2.76 Å (of which 4 O are now 3.37 to 3.40 Å away), and lies 0.7 Å off the site.", "The defect's own relaxation in DD-RSH-CAM gained 0.15 eV at +3, 0.13 eV at +2 and 0.12 eV at +1.", "The following capture's numbers are only for information, and aren't settled, since one of its two states isn't counted as stable. At a charge of +2 the defect can capture a hole from the valence-band top, which frees 2.21 eV. Its luminescence isn't settled, since in one parabola the forces would account for under half of the relaxation within the cell (as where a bond forms or breaks, or more rarely where one k-point sets the two states' unlike orientations apart in energy), so these numbers are only for information. Of that relaxation, 0.47 eV is the correction for the cell's size, mostly for the ions' polarisation beyond it. The motion and its forces are only those within the cell. Any error in DD-RSH-CAM's gap passes into these energies. So this capture's relaxation probably includes a step from one well to another, which one pair of parabolas doesn't describe, and no phonon energy, Huang–Rhys factor, barrier or width is given. The two charges' structures weren't found in matching places and orientations, and copies that are alike in the crystal can differ in energy in this supercell at its one k-point. So the final state was relaxed again from its copy nearest the initial structure, and ended 0.09 eV higher. The relaxation above is to the state as first found, and is unsure by at least that difference, which is 6% of it. This capture is at the level (+3/+2), 2.21 eV above the valence-band top and 2.06 eV below the conduction-band bottom. That isn't among the levels above, since the state at a charge of +2 misses being stable by 0.36 eV where it comes nearest. In that state, with one unpaired electron and 38% of the atoms' spin on one Sb, it has 5 O at 2.02 to 2.08 Å, where Sr had 12 O at 2.76 Å (of which 7 O are now 3.09 to 3.59 Å away), and lies 0.8 Å off the site."]}, "run_times": ["HSE06 single point, with a search for lower states, in our DFT code, 2 runs (60 atoms): 207 to 239 s each on 8 vCPUs (AMD EPYC, Intel Xeon).", "HSE06 relaxation, with a search for lower states, in our DFT code, 5 runs (60 atoms): 83 to 3,343 s each on 8 vCPUs (AMD EPYC, Intel Xeon).", "HSE06 band edges of the host in our DFT code (5 atoms): 6 s on 16 vCPUs (AMD EPYC).", "DD-RSH-CAM single point, with a search for lower states, in our DFT code, 2 runs (60 atoms): 308 to 386 s each on 8 vCPUs (AMD EPYC, Intel Xeon).", "DD-RSH-CAM relaxation, with a search for lower states, in our DFT code, 5 runs (60 atoms): 120 to 4,827 s each on 8 vCPUs (AMD EPYC, Intel Xeon).", "DD-RSH-CAM band edges of the host in our DFT code (5 atoms): 7 s on 16 vCPUs (AMD EPYC).", "HSE06 single point of a reference in our DFT code, 2 runs (1 to 2 atoms): 17 to 36 s each on 8 vCPUs (AMD EPYC).", "r²SCAN single point, with a search for lower states, in our DFT code, 3 runs (60 atoms): 31 to 96 s each on 8 vCPUs (AMD EPYC, Intel Xeon).", "r²SCAN single point of a reference in our DFT code, 2 runs (1 to 2 atoms): 3 to 5 s each on 8 vCPUs (AMD EPYC)."]}